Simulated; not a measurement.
{"formula": "BaPr2NiO5", "space_group": "Immm", "property": "surface energy and band edges", "of": {"face": "(0 1 1)", "termination": "half a plane of Ba, with O at 0.62 Å beneath it as cut"}, "method": {"name": "r²SCAN+U (U = 2.4 eV on Ni) on a slab, with HSE06 for the band edges that are marked so", "program": "our DFT code", "known_error": "Magnets with a gap are untested, and on ten faces of other crystals ionisation energies were on average 0.8 eV too low in r²SCAN and 0.4 eV off in HSE06, and up to 1.7 and 1.1 too low. No slab in those tests had a U."}, "notes": ["The slab was started in the crystal's magnetic order, and no other was tried at the face.", "The band edges are the crystal's own, and leave out the face's states in the gap.", "The moments are sizes, for each element's outermost atoms, however deep those lie. Each is within a sphere whose radius is about 0.4 of its atom's shortest bond, so a change in that bond at the face changes the value by that alone.", "The cut leaves half of one plane on each side, and a face that ends in a whole plane can have very different values.", "The cut breaks 19.6 Ba–O (2.99 Å) and 7.8 Pr–O (2.40 Å) bonds per nm², for the two new faces together.", "With a U, the d or f electrons at a face may have several states, and no other was sought.", "The band edges leave out the 4f levels of Pr, which may really lie in the gap and set the ionisation energy or the affinity.", "The slab is bare and stoichiometric. A learned potential (PET-OMat) chose its cut and starting positions, from which r²SCAN+U relaxed it, with its middle held. A reconstruction may have been missed.", "The remaining notes are on the crystal's structure and ground state.", "Pr is calculated as trivalent, with its 4f electrons held in the core, so their moment and levels are left out. Its PAW file is pslibrary's, regenerated with an added f projector that was set by agreement with VASP.", "Pr's filled 4f level can really lie above the anions' bands, and narrow the gap greatly.", "In our tests on oxides of divalent Mn or Ni, the gap in r²SCAN with a U was mostly too narrow, by up to 1.8 eV.", "r²SCAN+U can choose the wrong magnetic order, or give one to a crystal that really has none."], "caution": "Some of these results are doubtful; see the notes after them.", "structure": {"cell": {"a": 3.854, "b": 5.985, "c": 11.832}, "sites": [["Ba", "2a", 0, 0, 0], ["Pr", "4j", 0.5, 0, 0.2976], ["Ni", "2c", 0.5, 0.5, 0], ["O", "2d", 0.5, 0, 0.5], ["O", "8l", 0, 0.2418, 0.3571]], "relaxed_in": "r²SCAN+U (U = 2.4 eV on Ni)", "starting_structure": "a measured one from the Crystallography Open Database", "slab": {"atoms": 54, "thickness_A": 16.0, "surface_cell": {"a": 6.9, "b": 7.71, "gamma": 106.2}}}, "values": {"surface_energy_J_per_m2": 1.01, "ionisation_energy_eV": 3.12, "electron_affinity_eV": 0.55, "ionisation_energy_hse06_eV": 3.67, "electron_affinity_hse06_eV": 0.18, "gap_at_face_eV": 2.33, "empty_surface_states_below_conduction_bottom_eV": 0.25, "tensile_surface_stress_averaged_over_directions_N_per_m": 0.6, "outer_atoms_move_out_from_slab_middle_A": {"Ba": -0.37}, "moment_within_spheres_of_topmost_atoms_μB": {"Ni": 1.6}, "their_moment_within_spheres_in_the_crystal_μB": {"Ni": 1.62}}, "ground_state": {"method": "r²SCAN+U", "program": "our DFT code", "energy_above_hull_meV_per_atom": 0, "magnetic_order_without_4f_moments": "antiferromagnetic"}, "notes_on_the_results": {"notes": ["The lowest of the face's empty states lies only 0.79 eV under the vacuum level, and so may reach well outside the face.", "The surface stress isn't converged with thickness: a thinner slab gives 0.3 N/m."]}, "run_times": {"this_property": ["The learned potential PET-OMat, first guess at the structure, which DFT may not use (18 atoms): 11 s on 4 vCPUs (AMD EPYC).", "The learned potential PET-OMat, screening and relaxations of candidate slabs, 5 runs: from 8 s (at most 96 atoms) to 6.4 min (at most 96 atoms, 12 faces) on 16 vCPUs (AMD EPYC), summing to 13 min.", "Our DFT code, r²SCAN+U relaxation in a fixed cell, 6 runs (spin-polarised, cell with vacuum): from 77 s (36 atoms, 9 k-points, 7 steps) to 4.5 min (162 atoms, 4 k-points, 6 steps) on 16 vCPUs (AMD EPYC), summing to 16 min.", "Our DFT code, r²SCAN+U single point, 9 runs (spin-polarised, cell with vacuum): from 26 s (36 atoms, 4 k-points) to 3.2 min (162 atoms, 4 k-points) on 16 vCPUs (AMD EPYC), summing to 13 min.", "Our DFT code, r²SCAN+U single point, 3 runs (18 atoms, spin-polarised): from 18 s (52 k-points) to 41 s (54 k-points) on 4 vCPUs (AMD EPYC), summing to 86 s.", "Our DFT code, r²SCAN+U single point with band energies, 3 runs (spin-polarised, cell with vacuum): from 2.4 min (54 atoms, 9 k-points, bands at 20 k-points) to 6.9 min (162 atoms, 4 k-points, bands at 12 k-points) on 16 vCPUs (AMD EPYC), summing to 13 min.", "Our DFT code, r²SCAN+U single point with band energies (18 atoms, 3×3×3 k-mesh, bands at 1 k-point, spin-polarised): 18 s on 4 vCPUs (AMD EPYC).", "Our DFT code, HSE06 single point with band energies (18 atoms, 3×3×3 k-mesh, bands at 5 k-points, spin-polarised): 2.6 min on 16 vCPUs (AMD EPYC).", "Our DFT code, HSE06 single point (72 atoms, 4 k-points, spin-polarised, cell with vacuum): 1.7 h on 32 vCPUs (AMD EPYC).", "Our DFT code, HSE06 single point (36 atoms, 4 k-points, spin-polarised, cell with vacuum): 31 min on 16 vCPUs (AMD EPYC).", "Our DFT code, HSE06 single point, out of memory (108 atoms, 4 k-points, spin-polarised, cell with vacuum): 13 s on 16 vCPUs (AMD EPYC).", "Together these used 79 vCPU-hours.", "These runs were for 3 cuts of its faces together."]}}